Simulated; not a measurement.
{"formula": "CuSc5Se8", "space_group": "F-43m", "property": "band gap", "method": {"name": "HSE06, without phonons or spin–orbit coupling, but for the values that name the coupling", "program": "dft", "known_error": "In our tests on 80 compounds of Cu or Ag, HSE06 missed the measured gap by 0.35 eV on average, and was usually too narrow."}, "values": {"band_gap_eV": 1.86, "gap_type": "direct", "valence_top_at": "Γ", "conduction_bottom_at": "Γ", "least_direct_gap_eV": 1.86, "band_gap_with_spin_orbit_eV": 1.81}, "structure": {"cell": {"a": 11.087}, "sites": [["Cu", "4a", 0, 0, 0], ["Sc", "4c", 0.25, 0.25, 0.25], ["Sc", "16e", 0.6307, 0.6307, 0.6307], ["Se", "16e", 0.3832, 0.3832, 0.3832], ["Se", "16e", 0.8719, 0.8719, 0.8719]], "relaxed_in": "r²SCAN", "starting_structure": "a calculated one from the Alexandria database"}, "ground_state": {"method": "r²SCAN", "program": "dft", "energy_above_hull_meV_per_atom": 49, "band_gap_eV": 1.12, "magnetic_order": "none"}, "notes_on_the_results": {"notes": ["The gap with spin–orbit coupling is HSE06's, less the 0.05 eV that the coupling takes from the gap in r²SCAN on this structure."]}, "run_times": {"this_property": ["HSE06 single point (14 atoms, 4×4×4 k-mesh): 49 s on 16 vCPUs (AMD EPYC).", "r²SCAN+SOC single point with band energies (14 atoms, 3×3×3 k-mesh, with a search for the band edges over many further k-points): 36 s on 16 vCPUs (AMD EPYC).", "Together these used 23 vCPU-minutes.", "Of these, the runs added for a study of the band edges with spin–orbit coupling (methods run: r²SCAN+SOC) used 9.6 vCPU-minutes.", "A calculation may also rest on runs that weren't added for it."]}}